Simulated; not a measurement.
{"formula": "HgPdTeO6", "space_group": "P-31c", "property": "orbital make-up of the electronic states", "method": {"name": "r²SCAN, with Löwdin's projections of the states", "program": "our DFT code", "known_error": "In our tests on 61 crystals, our DFT code and VASP agreed within 0.05 eV on a centre and 1 point on a share nine times in ten, but another choice of orbitals often changes a share by 10 to 60% of itself, and typically moves a centre by 0.1 eV, or by 0.3 for an early metal's d and 0.7 for a metal's p."}, "notes": ["Our DFT code projects the states on free atoms' orbitals, made orthogonal by Löwdin's method, and our own script averages over energy, so counts and shares are approximate.", "A shell's centre is the mean energy of the middle 80% of its filled states, over all its element's atoms, and its marks are the means around their 10% and 90% points. Its count includes its share of the bonds, so a formally empty shell has one too.", "What a shell has below the lowest energy that is counted, as in the 2s bands of N, O and F, is left out, so its count can be short.", "Energies are from the valence-band top, and states are counted down to −12 eV, or −17 for Hg 5d and Te 5s. A shell may have gaps between its marks, so its centre is a mean and needn't be a level. Weight in a distant band can pull a mark far out, and the centre too.", "The shares of the highest filled and the lowest empty state are means over any states that are degenerate with them. Those within 0.3 eV can differ, since a flatter band nearby can outweigh that state.", "The rest of the states lies in shells that aren't named, such as most elements' outer s, or in no orbital, as between the atoms. At the lowest empty state it is so large that the named shells are a poor description. Most metals' empty p shells aren't projected on, so their neighbours' counts and shares take in part of that weight.", "These states are calculated without spin–orbit coupling, which would split Hg 5d and Te 5p.", "The remaining notes are on the crystal's structure and ground state.", "In our tests on compounds of Rh, Ir, Pd, Pt or Au with oxygen or a halogen, the gap in r²SCAN was typically 30 to 50% narrower than HSE06's, which may itself be too wide."], "values": {"filled_shells": {"Hg 5d": {"electrons_per_atom": 9.9, "centre_eV": -4.66, "lower_mark_eV": -6.0, "upper_mark_eV": -2.2}, "Pd 4d": {"electrons_per_atom": 7.8, "centre_eV": -3.64, "lower_mark_eV": -6.4, "upper_mark_eV": -0.6}, "Te 5s": {"electrons_per_atom": 0.7, "centre_eV": -9.67, "lower_mark_eV": -10.0, "upper_mark_eV": -5.7}, "Te 5p": {"electrons_per_atom": 1.2, "centre_eV": -5.61, "lower_mark_eV": -6.8, "upper_mark_eV": -2.3}, "O 2p": {"electrons_per_atom": 4.9, "centre_eV": -3.03, "lower_mark_eV": -6.4, "upper_mark_eV": -0.7}}, "shares_within_0.3_eV_of_the_valence_band_top_percent": {"O 2p": 67, "Pd 4d": 24, "Hg 5d": 6, "Te 5p": 1, "the rest": 2}, "shares_within_0.3_eV_of_the_conduction_band_bottom_percent": {"O 2p": 40, "Pd 4d": 38, "Te 5p": 3, "Te 5s": 1, "the rest": 17}, "shares_of_the_highest_filled_state_percent": {"O 2p": 70, "Pd 4d": 21, "Hg 5d": 6, "Te 5p": 1, "Te 5s": 1, "the rest": 2}, "shares_of_the_lowest_empty_state_percent": {"O 2p": 19, "Te 5s": 11, "Pd 4d": 1, "the rest": 68}}, "structure": {"cell": {"a": 5.192, "c": 9.891}, "sites": [["Hg", "2b", 0, 0, 0], ["Pd", "2c", "1/3", "2/3", 0.25], ["Te", "2d", "2/3", "1/3", 0.25], ["O", "12i", 0.0078, 0.3711, 0.6413]], "relaxed_in": "r²SCAN", "starting_structure": "a calculated one from the Alexandria database"}, "ground_state": {"method": "r²SCAN", "program": "our DFT code", "energy_above_hull_meV_per_atom": 0, "magnetic_order": "none"}, "run_times": {"this_property": ["Our DFT code, r²SCAN single point with density of states (18 atoms, 108 k-points, 1,014-point k-mesh for the density of states): 31 s on 16 vCPUs (Intel Xeon)."]}}